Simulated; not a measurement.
{"formula": "PaU2O8", "space_group": "Pmma", "property": "magnetic ground state among collinear orders", "method": {"name": "r²SCAN", "program": "dft", "known_error": "On compounds of Ce, Yb and the actinides in our tests, it told rightly whether a magnet has a net moment or is an antiferromagnet in 29 of 41, and gave moments to 30 of 43 that have no magnetic order. Its competing phases and elements may have used any of our builds. Put on one zero, their energies agreed within 0.13 meV per atom in nine of ten, but about one magnetic run in fifty ended in another state."}, "notes": ["The moments are spins alone, and a site's is that within a sphere whose radius is about 0.4 of its atom's shortest bond.", "A label such as U1 counts that element's sites, in the structure's order.", "The values with spin–orbit coupling rest on a further run, with no atom moved and the spins started along c. All the others leave it out. A small change in an actinide's spin doesn't show that the coupling matters little.", "Few compounds of Pa have been made, so a missing competing phase is likelier than usual.", "A partly filled 5f shell has several states in r²SCAN, and a calculation can end in one that is up to 0.1 eV per atom above the lowest, with another gap and another ranking of the magnetic orders.", "The moments on uranium are the spins alone, without the orbital moment, which opposes the spin and is usually as large or larger. The real moments on uranium, and their order, may be quite different, or they may vanish.", "r²SCAN puts the filled 5f levels of uranium too high and the empty ones too low, so the real gap may be much wider than r²SCAN's, as it was by 1.5 to 2 eV in our tests of three dioxides.", "The ground state's band edges weren't searched for again with spin–orbit coupling, so its gap with that may be too wide. The ground state's two gaps alone don't show whether spin–orbit coupling has inverted the bands.", "With spin–orbit coupling a gap in r²SCAN is usually too narrow, unless the bands are inverted, so it needn't be nearer the real one than the gap without."], "caution": "Some of these results are doubtful; see the notes after them.", "values": {"magnetic_order": "antiferromagnetic", "kind_of_order_is_decided_in_this_method": true, "net_moment_μB_per_formula_unit": 0.0, "site_moments_μB": {"U1": [0.85, -0.85]}, "with_spin_orbit": {"sizes_of_spin_moments_μB": {"U": {"from": 0.01, "to": 0.74}}}, "without_it_on_the_same_k_points": {"sizes_of_spin_moments_μB": {"U": {"from": 0.02, "to": 0.85}}}, "list_of_orders": [{"order": "the ground state's order (spins opposed in all of the U1–U1 pairs at 3.91 Å, all at 4.16 Å and none at 10.51 Å)", "energy_meV_per_magnetic_atom": -8.3}, {"order": "spins opposed in all of the U1–U1 pairs at 3.91 Å, all at 4.16 Å and all at 10.51 Å", "energy_meV_per_magnetic_atom": -8.3}, {"order": "spins opposed in half of the U1–U1 pairs at 3.91 Å, all at 4.16 Å and half at 10.51 Å", "energy_meV_per_magnetic_atom": -8.0}, {"order": "spins opposed in none of the U1–U1 pairs at 3.91 Å, all at 4.16 Å and all at 10.51 Å", "energy_meV_per_magnetic_atom": -7.5}, {"order": "parallel spins", "energy_meV_per_magnetic_atom": 0}]}, "structure": {"cell": {"a": 7.145, "b": 4.159, "c": 11.478}, "sites": [["Pa", "2e", 0.25, 0, 0.0666], ["U", "2e", 0.25, 0, 0.4305], ["U", "2e", 0.25, 0, 0.7481], ["O", "2e", 0.25, 0, 0.2521], ["O", "2f", 0.25, 0.5, 0.0607], ["O", "2f", 0.25, 0.5, 0.4357], ["O", "2f", 0.25, 0.5, 0.7494], ["O", "4i", 0.0695, 0, 0.8923], ["O", "4i", 0.0696, 0, 0.6064]], "relaxed_in": "r²SCAN", "starting_structure": "a guess, made by putting other elements into another crystal's structure, and relaxing or resizing it with learned potentials"}, "ground_state": {"method": "r²SCAN", "program": "dft", "energy_above_hull_meV_per_atom": 0}, "notes_on_the_results": {"notes": ["By their coarse meshes of k-points, the list's energies can be several meV off.", "Spins are opposed in all of the U1–U1 pairs at 3.91 Å and in all at 4.16 Å. The pairs that O bridges at over 140° are U–O–U at 4.16 Å (177°), all opposed.", "This is the lowest state found from 11 collinear starts. The list's distances and energies, per magnetic atom, are from rougher runs with fewer k-points, on the structure relaxed from parallel spins. With the full k-points, and relaxed only where that promised a gain, this state lies 8.4 meV per magnetic atom below parallel spins. Relaxing this order promised next to no gain, so its structure is the one to which the parallel start relaxed. The list leaves out further states, from −7.5 up. The atoms that count as magnetic here are half of the U."]}}